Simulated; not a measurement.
{"material": "Al0.75Sc0.25N with Ca on 8.33% of the cation sites and Hf on 8.33% of the cation sites, stress-free", "series": ["Wurtzites with 4 Ca on cation sites and 4 Hf on cation sites, in a cell of 48 formula units, stress-free: the host changes", "Al0.75Sc0.25N with 4 X on cation sites and 4 Hf on cation sites, in a cell of 48 formula units, stress-free: the element X changes", "Al0.75Sc0.25N with 4 Ca on cation sites and 4 X on cation sites, in a cell of 48 formula units, stress-free: the element X changes", "Al0.75Sc0.25N with n Ca on cation sites and n Hf on cation sites, in a cell of 48 formula units, stress-free: the number n changes"], "method": "Plane-wave PAW DFT in our DFT code, with static nuclei, in a neutral periodic cell of 48 formula units, Al28Sc12Hf4Ca4N48. Structures were searched with the learned potential PET-MAD, which also proposed the steps, and relaxed on r²SCAN+rVV10's forces at the k-point (¼, ¼, ¼). Values in r²SCAN, PBEsol and LDA are each relaxed again in that functional, on its own lattice, and HSE06's are single points on the r²SCAN+rVV10 structures. Energies, gaps and charges are taken on four k-points that include Γ, after a search for lower electronic states, which also tries spin in the main method, and in the others if the gap is narrow. A gap is between the last filled and the first empty level there, a defect's included. The smooth cutoff is centred at 570 eV, or 510 eV in HSE06. The cell's size and c/a are free, and it keeps its hexagonal shape. The cations are in one fixed quasi-random arrangement. Coordinations are Hoppe's effective ones, with their weighted bond lengths. The dopants' and vacancies' sites aren't searched again in the reversed state, so it can differ in energy. Uniform reversal is a climbing elastic band on which the columns of atoms along c are held in step. The atoms are otherwise free. A barrier is its top over the starting state. That top wasn't tested for a second unstable direction, so a lower way may lie beside it. The polarisation is half the charge that a reversal moves along c, by Berry phases. Those phases, and the images' and the reversed state's energies, are at (¼, ¼, ¼). The steepest slope is the field along c at which the band's own path would run downhill throughout. Nothing is relaxed in a field, so it only estimates the intrinsic coercive field. Real films switch by nuclei and moving walls, at lower fields. The free path holds no atoms, and its barrier depends on the cell's size. It was searched with PET-MAD, on which its way between the saddles rests. The other methods have only the saddle that is highest in the main one.", "known_errors": ["The checks against measurements give mean differences, for r²SCAN+rVV10 unless another method is named. Our marks were set beforehand. A value's is in brackets, and changes between compositions or stresses have to be within 50% of their size, with 80% going the right way.", "The polarisation, against the remanent one of AlScN, AlBN, AlYN, AlGdN, GaScN and ZnMgO films: 7% off on 15 values (mark 10%); the changes are 37% off; 6 of 6 go the right way. This met our marks.", "The steepest slope of a uniform reversal's energy against its polarisation, in stress-free cells, against alloy films' coercive fields: 4.0 times as large on 9 values (mark 50%). This missed our marks. In clamped AlScN it's 6 times. Films switch by nuclei and moving walls.", "That slope's relative changes, against those of coercive fields: the changes are 39% off; 12 of 14 go the right way. This met our marks.", "Barriers have no measured values. Other dopants weren't checked, nor the effects of vacancies.", "VASP's r²SCAN+rVV10 differs by 1% on 6 barriers (of 228 meV per formula unit on average).", "In undoped crystals, on 24 barriers (of 409 meV per formula unit on average), the differences from the RPA are 3% for r²SCAN+rVV10, 4% for r²SCAN, 8% for PBEsol, 4% for LDA and 2% for HSE06.", "The free path is searched twice, the second time harder, and the lower sound one is kept. ", "Our DFT code warns that the Berry phases' mesh is coarse, but 2×2×4 k-points changed 7 polarisations by 0.2% at most.", "Another quasi-random arrangement of the dopants changed 12 uniform barriers by 4% on average, and 19 meV per formula unit at most."], "starting_state": {"r²SCAN+rVV10": {"a_A": 3.332, "c_A": 5.02, "c_over_a": 1.506, "mean_u": 0.4001, "least_and_most_buckling_of_a_column_A": [0.24, 0.67], "volume_per_cation_site_A3": 24.14, "by_element": {"Al": {"coordination": 3.9, "bond_A": 1.91, "bader_charge_e": 2.49}, "Hf": {"coordination": 4.0, "bond_A": 2.05, "bader_charge_e": 2.32}, "Sc": {"coordination": 4.0, "bond_A": 2.094, "bader_charge_e": 1.89}, "Ca": {"coordination": 4.0, "bond_A": 2.273, "bader_charge_e": 1.43}, "N": {"coordination": 3.6, "bond_A": 1.96, "bader_charge_e": -2.24}}}, "gap_eV": {"r²SCAN+rVV10": 2.48, "HSE06": 3.3}}, "uniform_reversal": {"by the layered hexagonal structure": {"motion": "Each buckled layer flattens, and buckles the other way.", "barrier_meV_per_formula_unit": {"r²SCAN+rVV10": 79.9, "r²SCAN": 89.7, "PBEsol": 49.2, "LDA": 41.6, "HSE06": 78.8}, "polarisation_uC_per_cm2": {"r²SCAN+rVV10": 101.7, "r²SCAN": 102.9, "PBEsol": 99.0, "LDA": 98.2}, "steepest_slope_as_a_field_there_and_back_MV_per_cm": {"r²SCAN+rVV10": [11.6, 10.6], "r²SCAN": [12.6, 11.6], "PBEsol": [7.9, 7.0], "LDA": [7.0, 6.2]}, "reversed_state's_energy_meV_per_formula_unit": {"r²SCAN+rVV10": 10.2, "r²SCAN": 10.0, "PBEsol": 9.1, "LDA": 9.2}, "r²SCAN+rVV10": {"anions'_mean_travel_against_the_cations_A": 1.005, "effective_charge_of_an_anion_over_that_travel_e": -3.05, "images": {"charge_switched_uC_per_cm2": [0.0, 6.8, 15.4, 27.5, 44.7, 68.5, 99.0, 126.8, 154.0, 173.8, 187.5, 196.5, 203.5], "energy_meV_per_formula_unit": [0.0, 5.1, 18.9, 39.8, 61.9, 75.2, 77.3, 79.3, 70.6, 49.4, 28.1, 15.0, 10.2], "largest_force_left_eV_per_A": 0.04}}, "top": {"r²SCAN+rVV10": {"a_A": 3.475, "c_A": 4.421, "c_over_a": 1.272, "mean_u": 0.5227, "least_and_most_buckling_of_a_column_A": [-0.13, -0.04], "volume_per_cation_site_A3": 23.12, "by_element": {"Al": {"coordination": 4.2, "bond_A": 1.966, "bader_charge_e": 2.5}, "Hf": {"coordination": 4.7, "bond_A": 2.092, "bader_charge_e": 2.35}, "Sc": {"coordination": 4.7, "bond_A": 2.121, "bader_charge_e": 1.89}, "Ca": {"coordination": 4.8, "bond_A": 2.269, "bader_charge_e": 1.4}, "N": {"coordination": 4.2, "bond_A": 2.021, "bader_charge_e": -2.24}}}, "gap_eV": {"r²SCAN+rVV10": 1.86, "HSE06": 2.64}}}}, "lowest_free_path_found": {"search": "PET-MAD relaxed 10 paths, towards 1 reversed state. The one that was kept, by its r²SCAN+rVV10 top, began as the route by the layered hexagonal structure, taken by single columns. It has 17 high summits in PET-MAD, of which r²SCAN+rVV10 refined 2.", "barrier_meV_per_formula_unit": {"r²SCAN+rVV10": 53.4, "r²SCAN": 51.2, "PBEsol": 43.5, "HSE06": 49.7}, "r²SCAN+rVV10": {"barrier_eV_per_cell": 2.56, "barrier_over_the_lowest_uniform_one": 0.67, "columns_at_the_top": {"under a fifth of the way": 13, "on their way": 1, "over four fifths of the way": 10}}, "top": {"r²SCAN+rVV10": {"a_A": 3.361, "c_A": 4.975, "c_over_a": 1.48, "mean_u": 0.4857, "least_and_most_buckling_of_a_column_A": [-0.58, 0.65], "volume_per_cation_site_A3": 24.34, "by_element": {"Al": {"coordination": 3.8, "bond_A": 1.905, "bader_charge_e": 2.49}, "Hf": {"coordination": 4.0, "bond_A": 2.047, "bader_charge_e": 2.33}, "Sc": {"coordination": 4.0, "bond_A": 2.101, "bader_charge_e": 1.89}, "Ca": {"coordination": 4.3, "bond_A": 2.296, "bader_charge_e": 1.44}, "N": {"coordination": 3.6, "bond_A": 1.958, "bader_charge_e": -2.24}}}, "gap_eV": {"r²SCAN+rVV10": 2.58, "HSE06": 3.41}}}, "changes": {"from": "AlN with Sc on 25% of the cation sites, stress-free", "the barrier to uniform reversal by the layered hexagonal structure, in meV per formula unit": {"r²SCAN+rVV10": -37.5, "r²SCAN": -37.1, "PBEsol": -36.2, "LDA": -38.2, "HSE06": -36.5, "methods_agree_on_the_sign": "yes"}, "the barrier on the lowest free path found, in meV per formula unit": {"r²SCAN+rVV10": -21.8, "r²SCAN": -22.0, "PBEsol": -27.9, "HSE06": -22.6, "methods_agree_on_the_sign": "yes among these, but there is no value in LDA"}, "the polarisation that reverses by the layered hexagonal structure, in μC/cm²": {"r²SCAN+rVV10": -15.2, "r²SCAN": -14.4, "PBEsol": -16.6, "LDA": -18.4, "methods_agree_on_the_sign": "yes"}}, "r²SCAN+rVV10_structure_at_the_top_by_the_layered_hexagonal_structure": {"cell_A": [[10.425, 0.0, 0.0], [0.0, 12.038, 0.0], [0.0, 0.0, 8.841]], "fractional_positions": {"Al": "0.9994 0.0008 0.9686; 0.1613 0.2443 0.9702; 0.9994 0.1586 0.2100; 0.1717 0.4086 0.2068; 0.0008 0.0007 0.4670; 0.9970 0.1572 0.7255; 0.0004 0.4979 0.9876; 0.1608 0.9236 0.2222; 0.0079 0.4989 0.4522; 0.1653 0.7535 0.4661; 0.0005 0.6706 0.7206; 0.1581 0.9191 0.7147; 0.3352 0.1671 0.2123; 0.4956 0.4114 0.2160; 0.5087 0.2532 0.4618; 0.3348 0.5007 0.9727; 0.4971 0.7564 0.9743; 0.4995 0.9226 0.2142; 0.4913 0.7505 0.4609; 0.4974 0.9193 0.7217; 0.8440 0.2418 0.9719; 0.6727 0.1645 0.2236; 0.8368 0.2419 0.4652; 0.6723 0.1641 0.7125; 0.8325 0.7607 0.9713; 0.8335 0.9267 0.2208; 0.6589 0.4980 0.4590; 0.8411 0.9243 0.7130", "Hf": "0.1641 0.2454 0.4657; 0.1613 0.4181 0.7364; 0.8405 0.4096 0.7168; 0.6662 0.6763 0.7228", "Sc": "0.1554 0.7546 0.9729; 0.3251 0.9968 0.9734; 0.5067 0.2477 0.9816; 0.3305 0.9945 0.4686; 0.3388 0.1646 0.7268; 0.5040 0.4119 0.7233; 0.3312 0.6709 0.2182; 0.3339 0.5000 0.4658; 0.3286 0.6772 0.7203; 0.6725 0.9996 0.9705; 0.8385 0.4021 0.2222; 0.6603 0.6765 0.2169", "Ca": "0.9952 0.6690 0.2238; 0.6623 0.0024 0.4717; 0.6724 0.5003 0.9821; 0.8399 0.7532 0.4659", "N": "0.0005 0.0037 0.2286; 0.1654 0.2454 0.2246; 0.9957 0.1601 0.4829; 0.1576 0.4131 0.4839; 0.0042 0.0028 0.7345; 0.1524 0.2444 0.7347; 0.0031 0.1633 0.9800; 0.1677 0.4126 0.9796; 0.0160 0.4817 0.2262; 0.1745 0.7694 0.2341; 0.0252 0.6509 0.4973; 0.1535 0.9149 0.4787; 0.9992 0.5084 0.7406; 0.1546 0.7620 0.7291; 0.9855 0.6581 0.9658; 0.1517 0.9237 0.9860; 0.3310 0.0070 0.2284; 0.5000 0.2466 0.2320; 0.3444 0.1764 0.4787; 0.5051 0.4108 0.4785; 0.3274 0.9919 0.7296; 0.5158 0.2417 0.7321; 0.3220 0.1731 0.9824; 0.4821 0.4153 0.9852; 0.3296 0.4857 0.2274; 0.4939 0.7662 0.2257; 0.3306 0.6749 0.4789; 0.4859 0.9008 0.4846; 0.3304 0.5007 0.7357; 0.4984 0.7634 0.7378; 0.3382 0.6621 0.9791; 0.4951 0.9119 0.9806; 0.6633 0.0042 0.2180; 0.8414 0.2313 0.2360; 0.6703 0.1899 0.4761; 0.8462 0.4126 0.4789; 0.6633 0.0034 0.7335; 0.8382 0.2346 0.7273; 0.6858 0.1744 0.9886; 0.8599 0.3976 0.9792; 0.6583 0.4896 0.2434; 0.8178 0.7729 0.2119; 0.6395 0.6572 0.4814; 0.8518 0.9308 0.4887; 0.6762 0.5007 0.7205; 0.8399 0.7601 0.7408; 0.6621 0.6884 0.9729; 0.8475 0.9199 0.9737"}}, "notes_on_the_results": {"doubts": ["In LDA no saddle was found near the free path's top, so it has no value there."]}, "run_times": ["one route's r²SCAN+rVV10 relaxations and elastic bands in our DFT code, with starts and steps from PET-MAD (96 atoms): 681 s on 8 vCPUs (AMD EPYC 9755).", "a search for paths with PET-MAD, and its r²SCAN+rVV10 saddles in our DFT code, 2 runs (96 atoms): 2,246 to 7,278 s each on 16 vCPUs (AMD EPYC 9755, Intel Xeon 6975P-C).", "r²SCAN+rVV10 single points in our DFT code, with a search for lower electronic states and Bader charges (96 atoms): 1,127 s on 8 vCPUs (AMD EPYC 9755).", "the phases, bands and saddle relaxed again in r²SCAN, in our DFT code, with steps from PET-MAD (96 atoms): 666 s on 8 vCPUs (AMD EPYC 9755).", "r²SCAN single points in our DFT code, with a search for lower electronic states (96 atoms): 524 s on 8 vCPUs (AMD EPYC 9755).", "the phases, bands and saddle relaxed again in PBEsol, in our DFT code, with steps from PET-MAD (96 atoms): 605 s on 8 vCPUs (AMD EPYC 9755).", "PBEsol single points in our DFT code, with a search for lower electronic states (96 atoms): 177 s on 8 vCPUs (AMD EPYC 9755).", "the phases, bands and saddle relaxed again in LDA, in our DFT code, with steps from PET-MAD (96 atoms): 955 s on 8 vCPUs (AMD EPYC 9755).", "LDA single points in our DFT code, with a search for lower electronic states (96 atoms): 189 s on 8 vCPUs (AMD EPYC 9755).", "HSE06 single points in our DFT code, with a search for lower electronic states (96 atoms): 60 s on one H100.", "r²SCAN+rVV10 single points in our DFT code, with a search for lower electronic states and Berry phases (96 atoms): 710 s on 8 vCPUs (AMD EPYC 9755).", "r²SCAN single points in our DFT code, with a search for lower electronic states and Berry phases (96 atoms): 573 s on 8 vCPUs (AMD EPYC 9755).", "PBEsol single points in our DFT code, with a search for lower electronic states and Berry phases (96 atoms): 123 s on 8 vCPUs (AMD EPYC 9755).", "LDA single points in our DFT code, with a search for lower electronic states and Berry phases (96 atoms): 169 s on 8 vCPUs (AMD EPYC 9755)."]}